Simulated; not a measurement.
{"material": "amorphous Si₀.₈Ga₀.₂O₁.₉ on Ge", "family": "amorphous insulators on silicon, germanium and other cubic channels", "design": {"channel": "Ge", "host": "Si", "guest": "Ga", "share": 0.2, "nitrogen": 0}, "what": "band alignment of amorphous Si₀.₈Ga₀.₂O₁.₉ and Ge(001), as the mean of 10 stacks", "method": "A stack is periodic, with two abrupt interfaces on Ge(001), and has no native oxide, interlayer, hydrogen or fixed charge. The insulator has just enough extra anions to take the electrons of the faces' cut bonds. The insulator was melted and quenched between the faces by the learned potential PET-MAD, with every mass set to 25 u, under restraints that keep the channel whole, its back bonds free of anions, the anions apart and the film unpolarised. Then r²SCAN relaxed it for up to about eight steps at one k-point, with the channel's inner planes held, and lined up the two sides by the potentials at their atoms. The insulator's edges are medians over 6 cells of the glass alone, which PET-MAD quenched and r²SCAN relaxed. They are from PBE0 with 1/ε∞ of exact exchange, in one snapshot of PET-MAD's zero-point and 300 K vibrations. The channel's edges are HSE06's at r²SCAN's lattice, with the valence edge raised as spin–orbit coupling raises r²SCAN's. The code is our DFT code, but for the channel's lattice and spin–orbit shift and the glass's ε∞, which are VASP's. The optical permittivity is from r²SCAN in VASP.", "check_against_measurements": {"summary": "This method failed its check, against internal photoemission from one group on 12 channels and photoemission from seven groups on silicon. Between channels, a change in the insulator's conduction edge over the channel's valence edge was 0.68 eV off (root mean square), where 0.5 was allowed and predicting no change gives 0.70. A change of insulator was 0.69 eV off for electrons, against 0.64, and 0.87 for holes, against 0.92. Without silica, both were about twice as far off as predicting no change. Against internal photoemission, the conduction edges of insulators other than silica lay 0.5 eV too low on silicon, on average, and 0.5 eV too high on germanium. Barriers for holes were 0.7 eV too high on average, and Al₂O₃'s and HfO₂'s on silicon 0.9 to 2.3 eV too high. Nine of the alloy channels weren't compared, SiGe among them. The channel's gap, which the barrier for electrons subtracts, is unchecked, as are the density, the permittivity and the bonds.", "properties": {}}, "caveats": ["The potential feels no long-range field, and it sets where the ions near the interface end up, and so the interface's dipole. Melting eight pairs again in r²SCAN moved their mean barriers by up to 0.7 eV, and the standard errors leave that out.", "A stack has a gap if r²SCAN gives it over 0.3 eV at its one k-point. The others are averaged in, and the mean is unsound if they are the majority.", "By our own rule, a cell is partly crystallised if its cations' strongest Bragg peak is over half a perfect crystal's. Glassy ones have 0.15 to 0.4 of it, and some lie between.", "The hybrid's gaps of these glasses can miss those of real films by about 2 eV either way. Silica's is 9.9 eV against a measured 8.9 (Afanas'ev and Stesmans, 2000)."], "percent_of_stacks_with_a_gap": 90.0, "channel_gap_ev": 0.618, "values": {"electron_barrier_ev": 3.318, "hole_barrier_ev": 4.284, "insulator_gap_ev": 8.219, "density_g_cm3": 2.54, "optical_permittivity": 2.227}, "standard_errors_of_sampling": {"electron_barrier_ev": 0.34, "hole_barrier_ev": 0.273, "insulator_gap_ev": 0.236, "density_g_cm3": 0.021, "optical_permittivity": 0.011}, "standard_deviation_between_stacks_ev": 0.837, "with_the_glass_edges_from": {"r2scan": {"electron_barrier_ev": 2.198, "hole_barrier_ev": 1.793}, "hse06": {"electron_barrier_ev": 2.542, "hole_barrier_ev": 2.662}, "dielectric_dependent_pbe0_at_rest": {"electron_barrier_ev": 3.647, "hole_barrier_ev": 4.447}}, "partly_crystallised_but_counted_with_the_rest": {"stacks": "0 of 10", "cells_of_the_glass": "0 of 6"}, "definitions": "The barrier for holes is the channel's valence edge less the insulator's, and that for electrons is the insulator's conduction edge less the channel's. By our own rule, the glass's valence edge passes over one filled level for every 20 anions, which in oxides usually puts it 0.2 to 0.7 eV under the highest, and with nitrogen can put it further. Its conduction edge passes over up to as many empty levels that are spread over fewer than ten atoms.", "run_times": ["r²SCAN and HSE06 on the channel's crystal in our DFT code (8 atoms): 44 s on 16 vCPUs (Intel Xeon).", "melt, quench and vibrations of the glass with PET-MAD, 6 runs (116 atoms): 928 to 2,333 s each on 4 vCPUs (AMD EPYC, Intel Xeon).", "r²SCAN relaxation of the glass in our DFT code, 6 runs (116 atoms): 116 to 770 s each on 16 vCPUs (AMD EPYC, Intel Xeon).", "levels of the glass in our DFT code, once with HSE06 and twice with dielectric-dependent PBE0, 6 runs (116 atoms): 387 to 1,150 s each on 16 vCPUs (AMD EPYC, Intel Xeon).", "melt and quench of the insulator on the channel with PET-MAD, 10 runs (249 atoms): 586 to 1,186 s each on 16 vCPUs (Intel Xeon).", "r²SCAN relaxation of the stack in our DFT code, 10 runs (249 atoms): 223 to 527 s each on 16 vCPUs (AMD EPYC, Intel Xeon)."]}